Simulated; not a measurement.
{"formula": "BiOI", "space_group": "P4/nmm", "property": "relaxed structure and ground state", "method": {"name": "rev-vdW-DF2", "program": "VASP 6.6.1", "in_general": "The crystal is relaxed with density functional theory in VASP, a plane-wave PAW code, using rev-vdW-DF2, a nonlocal van der Waals functional, with spin. DFT starts from a learned potential's guess (PET-MAD or PET-OMat) where that lies near the starting structure, and from the starting structure too where the guess goes far. A few collinear magnetic orders are tried wherever a moment survives, and the relaxation keeps the starting symmetry unless such an order lowers it. All this is at 0 K, for perfectly ordered crystals, without zero-point energy, spin–orbit coupling or a Hubbard U. VASP gives the energies, forces and stresses, and our own optimiser moves the atoms and the cell, with the stress corrected for the finite cutoff.", "caveats": ["Spin–orbit coupling, which is left out, may narrow or close this gap. In our tests on 266 insulators with bismuth, pooled over methods from PBE and r²SCAN to hybrids and G₀W₀, it took 0.45 eV off the gap in the median, and up to 1.7."]}, "values": {"volume_Å3_per_atom": 24.81, "density_g_per_cm3": 7.85, "formation_energy_eV_per_atom": -1.048, "band_gap_eV": 1.48, "least_direct_gap_eV": 1.76, "magnetic_order": "none"}, "structure": {"origin_choice": 2, "cell": {"a": 4.015, "c": 9.234}, "sites": [["Bi", "2c", 0.25, 0.25, 0.1335], ["O", "2a", 0.75, 0.25, 0], ["I", "2c", 0.25, 0.25, 0.6667]], "relaxed_in": "rev-vdW-DF2", "starting_structure": "a measured one from the Crystallography Open Database", "before_relaxation": {"space_group": "P4/nmm", "origin_choice": 2, "cell": {"a": 3.994, "c": 9.155}, "sites": [["Bi", "2c", 0.25, 0.25, 0.1336], ["O", "2a", 0.75, 0.25, 0], ["I", "2c", 0.25, 0.25, 0.6659]]}}, "measured": ["Measured at 295 K: a = 3.994 Å and c = 9.155 Å (Kandanapitiye et al., Inorganic Chemistry, 2014; COD 4341500). The relaxed volume is 1.9% larger. In the measured cell, the relaxed fractional coordinates put every atom within 0.01 Å of its measured place."], "notes_on_the_results": {"notes": ["Relaxed BiOI: space group P4/nmm, 6 atoms in the primitive cell, 24.81 Å³ per atom, 7.85 g/cm³", "Neighbours: Bi has 4 O at 2.36 Å and 4 I at 3.39 Å [BiO₄I₄ square antiprism]. O has 4 Bi at 2.36 Å. I has 4 Bi at 3.39 Å. The shortest Bi–Bi distance is 3.76 Å.", "The strongest bonds, judged by their lengths, form layers, and the shortest contact between those is I–I at 4.19 Å.", "Formation energy: −1.048 eV per atom, from rhombohedral Bi (space group R-3m), O₂ molecules and solid I₂ (space group Cmce).", "Magnetism: no moments survive from a start with parallel spins.", "Band gap (rev-vdW-DF2): 1.48 eV, indirect, from a point near k = (0.42, 0, 0.5) to a point near k = (0, 0, 0.22). The least direct gap is 1.76 eV, at Z. Spin–orbit coupling, which is left out, may narrow or close this gap. In our tests on 266 insulators with bismuth, pooled over methods from PBE and r²SCAN to hybrids and G₀W₀, it took 0.45 eV off the gap in the median, and up to 1.7. Here k is in the reciprocal axes of the conventional cell."]}, "run_times": {"this_calculation": ["VASP, rev-vdW-DF2 single point (6 atoms, 32 k-points, spin-polarised, light settings): 47 s on 16 vCPUs (AMD EPYC).", "The learned potential PET-OMat, finite-difference Hessian to precondition DFT's relaxation, 2 runs (6 atoms): 12 to 13 s each on 4 vCPUs (Intel Xeon).", "VASP, rev-vdW-DF2 relaxation, 2 runs (6 atoms): 79 s (32 k-points, 5 steps) and 82 s (128 k-points, 3 steps) on 16 vCPUs (Intel Xeon).", "VASP, rev-vdW-DF2 single point with band energies (6 atoms, 64 k-points, bands at 105 k-points): 77 s on 16 vCPUs (AMD EPYC).", "Together these used 78 vCPU-minutes."]}}